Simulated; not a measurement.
{"formula": "BaBr2", "space_group": "Pnma", "property": "relaxed structure and ground state", "method": {"name": "r²SCAN+D3", "program": "dft", "in_general": "The crystal is relaxed with density functional theory in a plane-wave PAW code, using r²SCAN+D3, with spin. That is r²SCAN, a meta-GGA functional, with the D3(BJ) correction for dispersion forces. DFT starts from a learned potential's guess (PET-MAD or PET-OMat) where that lies near the starting structure, and from the starting structure too where the guess goes far. A few collinear magnetic orders are tried wherever a moment survives, and the relaxation keeps the starting symmetry unless such an order lowers it. All this is at 0 K, for perfectly ordered crystals, without zero-point energy, spin–orbit coupling or a Hubbard U. D3 adds an attraction between pairs of atoms, whose strength goes by their elements and their numbers of neighbours. It is used with Becke–Johnson damping and without its three-body term. D4 has one, but its pair terms differ too, since they depend on charges and have other fitted numbers. In the binding between layers, chains or molecules, that difference outweighed the triples in about half of 38 crystals that we compared. For some elements the pairs' strength can change abruptly with the number of neighbours, which put steps of up to 75 meV per atom in the energies of their measured crystals as we scaled the cells. Such steps turned up with Cr, Mn, Fe, Co, Ni, Ge, Mo, Tc, Ru, Pd, In, Sn, W, Re, Tl and Pb, though seldom with some of them."}, "structure": {"cell": {"a": 8.253, "b": 4.953, "c": 9.935}, "sites": [["Ba", "4c", 0.2484, 0.25, 0.1187], ["Br", "4c", 0.0284, 0.25, 0.8302], ["Br", "4c", 0.1436, 0.25, 0.4304]], "relaxed_in": "r²SCAN+D3", "starting_structure": "a measured one from the Crystallography Open Database", "before_relaxation": {"space_group": "Pnma", "cell": {"a": 8.276, "b": 4.956, "c": 9.919}, "sites": [["Ba", "4c", 0.2447, 0.25, 0.1149], ["Br", "4c", 0.0284, 0.25, 0.8401], ["Br", "4c", 0.1422, 0.25, 0.4272]]}}, "values": {"volume_Å3_per_atom": 33.84, "density_g_per_cm3": 4.86, "formation_energy_eV_per_atom": -2.568, "band_gap_eV": 4.75, "least_direct_gap_eV": 4.75, "magnetic_order": "none"}, "measured": ["Measured at an unlisted temperature: a = 8.276 Å, b = 4.956 Å and c = 9.919 Å (Brackett et al., Journal of Physical Chemistry 67, 2132, 1963; COD 1527183). The relaxed volume is 0.2% smaller. In the measured cell, the relaxed fractional coordinates put every atom within 0.10 Å of its measured place."], "notes_on_the_results": {"notes": ["Relaxed BaBr₂: space group Pnma, 12 atoms in the primitive cell, 33.84 Å³ per atom, 4.86 g/cm³", "Neighbours: Ba has 9 Br at 3.22 to 3.73 Å. Br1 has 5 Ba (1 at 3.39, 2 at 3.41 and 2 at 3.73 Å). Br2 has 4 Ba (1 at 3.22, 2 at 3.23 and 1 at 3.30 Å).", "Formation energy: −2.568 eV per atom, from bcc Ba (space group Im-3m) and solid Br₂ (space group Cmce).", "Magnetism: no moments survive from a start with parallel spins.", "Band gap (r²SCAN+D3): 4.75 eV, direct, at Γ."]}, "run_times": {"this_calculation": ["r²SCAN+D3 single point, 2 runs (12 atoms): 8 s (108 k-points) and 20 s (24 k-points, spin-polarised) on 4 vCPUs (AMD EPYC).", "r²SCAN+D3 relaxation (12 atoms, 24 k-points, 5 steps): 26 s on 4 vCPUs (AMD EPYC).", "r²SCAN+D3 single point with band energies (12 atoms, 24 k-points, bands at 54 k-points): 5 s on 16 vCPUs (AMD EPYC).", "r²SCAN+D3 single point with band energies (12 atoms, 24 k-points, bands at 14 k-points): 8 s on 4 vCPUs (AMD EPYC).", "s-dftd3, D3 dispersion energies at several volumes (12 atoms): 1 s on 4 vCPUs (AMD EPYC).", "Together these used 5.5 vCPU-minutes."]}}